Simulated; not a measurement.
{"formula": "Na3PdCr2S6", "space_group": "C2/m", "property": "band gap", "method": {"name": "HSE06, without phonons or spin–orbit coupling", "program": "dft", "known_error": "In our tests on 44 magnetic insulators of 3d metals, HSE06 missed the measured gap, mostly an edge of absorption, by 0.7 eV on average, and was usually too wide."}, "notes": ["Whether the gap is direct is judged in the zone of the magnetic cell, which is twice as large as the crystal's primitive cell and folds its bands.", "HSE06 can open a false gap in a magnetic chalcogenide, pnictide or intermetallic compound of V, Cr, Fe, Co or Ni that is really a metal, or make a real gap far too wide: in one of our tests three times the measured one.", "The remaining notes are on the crystal's structure and ground state.", "r²SCAN can choose the wrong magnetic order, or give one to a crystal that really has none."], "caution": "The crystal's structure or ground state is in some doubt; see the notes after the results.", "structure": {"cell": {"a": 6.188, "b": 10.86, "c": 6.75, "beta": 107.24}, "sites": [["Na", "2a", 0, 0, 0], ["Na", "4g", 0, 0.3369, 0], ["Pd", "2d", 0, 0.5, 0.5], ["Cr", "4h", 0, 0.169, 0.5], ["S", "4i", 0.2328, 0, 0.6922], ["S", "8j", 0.241, 0.329, 0.7058]], "relaxed_in": "r²SCAN", "starting_structure": "a calculated one from the Alexandria database"}, "values": {"band_gap_eV": 0.98, "gap_type": "indirect, but nearly direct", "least_direct_gap_eV": 1.0}, "ground_state": {"method": "r²SCAN", "program": "dft", "energy_above_hull_meV_per_atom": 48, "band_gap_eV": 0.29, "magnetic_order": "antiferromagnetic"}, "notes_on_the_results": {"notes": ["The remaining notes are on the crystal's structure and ground state.", "Calculated moments can open a gap as narrow as this crystal's in one that is really a metal, as r²SCAN's do in TaSe₂, though a real gap may also be wider."]}, "run_times": {"this_property": ["HSE06 single point with band energies, 2 runs (24 atoms, 24 k-points, spin-polarised): 46 s (bands at 6 k-points) and 53 s (bands at 5 k-points) on 16 vCPUs (AMD EPYC).", "HSE06 single point with band energies (24 atoms, 24 k-points, bands at 6 k-points, spin-polarised): 45 s on 32 vCPUs (Intel Xeon).", "PBEsol+U single point, 6 runs (24 atoms, 9 k-points, spin-polarised): 5 to 9 s each on 4 vCPUs (AMD EPYC), summing to 42 s.", "PBEsol+U search for the lowest filling of the orbitals (24 atoms, 9 k-points, spin-polarised, light settings): 8 s on 4 vCPUs (AMD EPYC).", "Together these used 54 vCPU-minutes."]}}